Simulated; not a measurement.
{"formula": "Ba6AgGa2", "space_group": "Immm", "property": "orbital make-up of the electronic states", "method": {"name": "r²SCAN, with Löwdin's projections of the states", "program": "our DFT code", "known_error": "In our tests on 61 crystals, our DFT code and VASP agreed within 0.05 eV on a centre and 1 point on a share nine times in ten, but another choice of orbitals often changes a share by 10 to 60% of itself, and typically moves a centre by 0.1 eV, or by 0.3 for an early metal's d and 0.7 for a metal's p."}, "notes": ["Our DFT code projects the states on free atoms' orbitals, made orthogonal by Löwdin's method, and our own script averages over energy, so counts and shares are approximate.", "A shell's centre is the mean energy of the middle 80% of its filled states, over all its element's atoms, and its marks are the means around their 10% and 90% points. Its count includes its share of the bonds, so a formally empty shell has one too.", "Energies are from the Fermi level, and states are counted down to −12 eV, or −17 for Ba 5p, Ga 4s and Ga 4p. A shell may have gaps between its marks, so its centre is a mean and needn't be a level. Weight in a distant band can pull a mark far out, and the centre too.", "Densities of states are of both spins, and are converged to about 5%, except beside narrow peaks and in dips. Those at the Fermi level are averaged over about 0.1 eV, so beside a steep edge they take in its tail.", "The rest of the states lies in shells that aren't named, such as most elements' outer s, or in no orbital, as between the atoms. Most metals' empty p shells aren't projected on, so their neighbours' counts and shares take in part of that weight.", "The empty d shell of Ba is projected on for the shares, and not for the counts.", "The d shell of Ba is wide enough to take in part of the neighbours' states, so its weight at the Fermi level can be too high.", "These states are calculated without spin–orbit coupling, which would split Ba 5p.", "The remaining notes are on the crystal's structure and ground state.", "r²SCAN can give a metal moments that are too large, or that the real one lacks, and can choose the wrong order."], "caution": "The crystal's structure or ground state is in some doubt; see the notes after the results.", "structure": {"cell": {"a": 10.946, "b": 11.61, "c": 12.384}, "sites": [["Ba", "8l", 0, 0.214, 0.2033], ["Ba", "8m", 0.2787, 0, 0.3312], ["Ba", "8n", 0.3031, 0.1762, 0], ["Ag", "2a", 0, 0, 0], ["Ag", "2c", 0.5, 0.5, 0], ["Ga", "4g", 0, 0.3908, 0], ["Ga", "4j", 0.5, 0, 0.131]], "relaxed_in": "r²SCAN", "starting_structure": "a calculated one from the Alexandria database"}, "values": {"filled_shells": {"Ba 5p": {"electrons_per_atom": 6.0, "centre_eV": -14.47, "lower_mark_eV": -14.8, "upper_mark_eV": -14.2}, "Ag 4d": {"electrons_per_atom": 9.9, "centre_eV": -4.59, "lower_mark_eV": -4.8, "upper_mark_eV": -4.4}, "Ga 4s": {"electrons_per_atom": 1.6, "centre_eV": -5.5, "lower_mark_eV": -6.8, "upper_mark_eV": -3.5}, "Ga 4p": {"electrons_per_atom": 3.1, "centre_eV": -0.98, "lower_mark_eV": -5.1, "upper_mark_eV": -0.3}}, "states_at_the_fermi_level_per_eV_per_atom": 0.81, "mean_states_per_eV_per_atom_in_ranges_from_the_fermi_level": {"−1.5 to 0 eV": 0.81, "−0.3 to 0 eV": 0.7, "0 to 0.3 eV": 0.96, "0 to 1.5 eV": 1.23}, "shares_at_the_fermi_level_percent": {"Ba 5d": 60, "Ga 4p": 21, "Ga 4s": 1, "the rest": 18}, "states_at_the_fermi_level_per_eV_per_atom_of_its_element": {"Ba 5d": 0.73, "Ag 4d": 0.014, "Ga 4s": 0.031, "Ga 4p": 0.76}}, "ground_state": {"method": "r²SCAN", "program": "our DFT code", "energy_above_hull_meV_per_atom": 57, "magnetic_order": "ferromagnetic"}, "notes_on_the_results": {"notes": ["Within 1.5 eV of the Fermi level the density of states, per eV and atom and averaged over about 0.1 eV, is highest (1.70) at +1.40 eV. Within 1.5 eV of the Fermi level it is lowest (0.53) at −1.40 eV.", "The remaining notes are on the crystal's structure and ground state.", "Started from a learned potential's guess instead, DFT relaxes the crystal into another form, with space group Immm and 43.92 Å³ per atom, which is 4 meV per atom lower."]}, "run_times": {"this_property": ["Our DFT code, r²SCAN single point with density of states, 4 runs (18 atoms, 9×9×9 k-mesh for the density of states, spin-polarised): from 6.7 min to 37 min (both of those: 7×7×7 k-mesh) on 16 vCPUs, summing to 92 min.", "Our DFT code, r²SCAN single point with density of states, 2 runs (18 atoms, 7×7×7 k-mesh, 9×9×9 k-mesh for the density of states, spin-polarised): 22 to 27 min each on 32 vCPUs (Intel Xeon).", "Our DFT code, r²SCAN single point with density of states, with its SCF unconverged, 2 runs (18 atoms, 7×7×7 k-mesh, 9×9×9 k-mesh for the density of states, spin-polarised): 16 to 32 min each on 16 vCPUs (Intel Xeon).", "Together these used 64 vCPU-hours.", "Of these, the runs added for the analysis of the shells (methods run: r²SCAN) used 41 vCPU-hours.", "Of these, the runs added for the analysis of the Fermi level (methods run: r²SCAN) used 22 vCPU-hours.", "A calculation may also rest on runs that weren't added for it."]}}